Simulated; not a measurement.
{"formula": "C5H6O3", "space_group": "P2_1/c", "property": "relaxed structure and formation energy", "method": {"name": "r²SCAN+rVV10", "program": "dft", "known_error": "On molecular and organic crystals with hydrogen in our tests, none with a Hubbard U, it put 14 formation energies 0.1 eV per atom below their measured enthalpies, and made volumes 5% too small, on average. Its competing phases and elements may have used any of our builds. Put on one zero, their energies agreed within 0.13 meV per atom in nine of ten, but about one magnetic run in fifty ended in another state."}, "notes": ["The hull is built from a list of measured and predicted phases of these elements, in the same method. Most of those were relaxed by a learned potential and then loosely by DFT, which in a few left the potential's cell as it was.", "The formation energy leaves out zero-point energy, which matters with so much hydrogen.", "The cohesive energy is relative to free atoms, and not to free molecules.", "An organic compound can lie far above the hull and still keep, since its bonds change only over high barriers.", "The groups are judged by their atoms' distances, and leave out bonds to metals.", "A label such as C1 counts that element's sites, in the structure's order.", "The formation energy is relative to graphite, H₂ molecules and O₂ molecules.", "In a crystal of molecules, the gap in r²SCAN+rVV10 was typically 35 to 45% narrower than by G₀W₀ in our tests."], "structure": {"cell": {"a": 8.689, "b": 5.239, "c": 11.586, "beta": 108.15}, "sites": [["C", "4e", 0.1335, 0.1771, 0.1333], ["C", "4e", 0.161, 0.218, 0.2675], ["C", "4e", 0.2018, 0.0518, 0.6284], ["C", "4e", 0.256, 0.0373, 0.7708], ["C", "4e", 0.3365, 0.0304, 0.5748], ["H", "4e", 0.0086, 0.1403, 0.0787], ["H", "4e", 0.1086, 0.5882, 0.088], ["H", "4e", 0.2133, 0.0298, 0.1164], ["H", "4e", 0.2171, 0.629, 0.3111], ["H", "4e", 0.3863, 0.0646, 0.8135], ["H", "4e", 0.4421, 0.7007, -0.0042], ["O", "4e", 0.1172, 0.1045, 0.3422], ["O", "4e", 0.3531, 0.6997, 0.0352], ["O", "4e", 0.4272, 0.2097, 0.5727]], "relaxed_in": "r²SCAN+rVV10", "before_relaxation": {"source": "a measured one from the Crystallography Open Database", "space_group": "P2_1/c", "cell": {"a": 8.886, "b": 5.363, "c": 11.625, "beta": 106.9}, "sites": [["C", "4e", 0.1369, 0.181, 0.1335], ["C", "4e", 0.1623, 0.2142, 0.2674], ["C", "4e", 0.2044, 0.0541, 0.6306], ["C", "4e", 0.2551, 0.0458, 0.7716], ["C", "4e", 0.3376, 0.0319, 0.5764], ["H", "4e", 0.0251, 0.1641, 0.0863], ["H", "4e", 0.1194, 0.5695, 0.0949], ["H", "4e", 0.2016, 0.0472, 0.1132], ["H", "4e", 0.2126, 0.5984, 0.3053], ["H", "4e", 0.3698, 0.0641, 0.8096], ["H", "4e", 0.4319, 0.696, 0.0052], ["O", "4e", 0.1192, 0.0999, 0.341], ["O", "4e", 0.3544, 0.6951, 0.0389], ["O", "4e", 0.4246, 0.2055, 0.5714]]}}, "values": {"formation_energy_eV_per_atom": -0.447, "energy_above_hull_meV_per_atom": 239, "cohesive_energy_eV_per_atom": 4.81, "band_gap_eV": 4.22, "gap_is_direct": false, "least_direct_gap_eV": 4.3, "density_g_per_cm3": 1.51, "volume_Å3_per_atom": 8.95, "magnetic_order": "none", "covalent_groups_of_non_metals_per_formula_unit": {"C5H6O3": 1}, "dimensions_of_bonding": 0, "is_polar": false, "nearest_neighbours_Å": {"H–O": 1.01, "C–H": 1.09, "C–O": 1.21}, "neighbours": {"C1 and C4": "2 H at 1.09 to 1.10 Å (109 to 110° apart) and 2 C at 1.51 to 1.57 Å (C–C–C 87 to 88°)", "C2": "1 O at 1.21 Å and 2 C at 1.51 and 1.52 Å", "C3": "1 H at 1.09 Å and 3 C (1 at 1.49, 1 at 1.55 and 1 at 1.57 Å)", "C5": "2 O at 1.23 and 1.31 Å (124° apart) and 1 C at 1.49 Å", "H1, H2, H3, H4 and H5": "1 C at 1.09 to 1.10 Å", "H6": "1 O at 1.01 Å, facing 1 O at 1.58 Å (O–H···O 176°)", "O1 and O3": "1 C at 1.21 to 1.23 Å", "O2": "1 H at 1.01 Å and 1 C at 1.31 Å"}, "lowest_mixture_of_other_formulas": [{"formula": "H2O", "space_group": "R-3", "share_of_atoms": 0.643, "formation_energy_eV_per_atom": -1.067, "structure_is_from": "the Materials Project"}, {"formula": "C", "share_of_atoms": 0.357}], "energy_above_that_mixture_meV_per_atom": 239}, "measured": ["Measured at 100 K: a = 8.886 Å, b = 5.363 Å, c = 11.625 Å and β = 106.90° (Efthimiopoulos et al., Acta Crystallographica E, 2009; COD 2221062). The relaxed volume is 5.5% smaller. In the measured cell, the relaxed fractional coordinates put every atom but H within 0.05 Å of its measured place, and every H within 0.20 Å. A measured place of H is often rough, above all where it was found with X-rays, which hardly see H and put it too near the atom that it is bonded to.", "Measured: volume 9.47 Å³/atom (100 K, diffraction)."], "notes_on_the_results": {"notes": ["DFT reaches this structure both by itself and after a learned potential has taken the relaxation's first steps. No distortion of lower symmetry was looked for, except any that an order of spins or orbitals brings, so the crystal may be unstable against one.", "Its volume ends 5% smaller than in the measured structure from which it began. The calculation leaves out thermal and zero-point expansion.", "The strongest bonds, judged by their lengths, form separate C₅H₆O₃ groups, and the shortest contact between those is H–O at 1.58 Å. Between atoms other than H it is O–O at 2.59 Å.", "Another structure of this formula, a measured one (COD 2214563) in space group P2_12_12_1, made of separate C₅H₆O₃ molecules whose atoms are bonded differently, lies 53 meV per atom below the crystal. That structure has a formation energy of −0.500 eV per atom and 8.6 Å³ per atom, and is listed with 56 atoms in its primitive cell. On its own mesh of k-points, that structure's gap is 4.8 eV in r²SCAN+rVV10.", "The relaxed crystal is itself among the listed phases, and the Materials Project or the COD lists a sample in its space group.", "No moments survive from a start with parallel spins.", "The band gap is indirect, from Γ to a point near k = (0.5, 0.44, 0). The least direct gap lies at a point near k = (0, 0.29, 0). Here k is in the reciprocal axes of the conventional cell."]}, "run_times": {"relaxation_and_ground_state": ["The learned potential PET-MAD, first guess at the structure, which DFT may not use (56 atoms): 25 s on 4 vCPUs (AMD EPYC).", "r²SCAN+rVV10 single point, 2 runs (56 atoms, 18 k-points, spin-polarised): 12 s each on 16 vCPUs (AMD EPYC).", "r²SCAN+rVV10 relaxation, 3 runs (56 atoms): from 21 s (12 k-points, 11 steps) to 30 s (18 k-points, 14 steps) on 16 vCPUs (AMD EPYC), summing to 76 s.", "r²SCAN+rVV10 single point with band energies, 3 runs (56 atoms, 18 k-points): from 7 s (bands at 8 k-points) to 15 s (bands at 56 k-points) on 16 vCPUs (AMD EPYC), summing to 32 s.", "Together these used 37 vCPU-minutes."]}}